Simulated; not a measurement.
{"property": "core-level binding energies and their shifts (XPS)", "surface": "bare Ge(100), with buckled dimers (p(2×2))", "species": "AsH3 (arsine), after a reaction on the surface. It is split into AsH2 (bonded to the surface's Ge) and H (bonded to the surface's Ge). Within the adsorbate 1 As–H bond opened.", "series": ["Core levels of the products of the adsorption of the hydrides of Ge, As, Se and Br on bare Ge(100), with buckled dimers (p(2×2)), changing the element", "Core levels of the products of the adsorption of the hydrides of group 15 on bare Ge(100), with buckled dimers (p(2×2)), changing the element", "Core levels of the products of the adsorption of the compounds MH3 on bare Ge(100), with buckled dimers (p(2×2)), changing the central atom M", "Core levels of the products of the adsorption of AsH3 on the bare (100) faces of group IV, changing the crystal", "Core levels of the products of the adsorption of AsH3 on Ge(100), changing how the surface is ended"], "slab": "The slab was cut from the bulk crystal, with 7 atomic layers and an H-capped back. The lowest 2 layers and their H are held. Here its cell has 56 Ge, 19 H and As in all, on 1.28 nm², which makes 0.78 of the added species per nm². The p(2×2) buckling stands in for the real face's closely related c(4×2).", "definition": "A binding energy is the energy that takes one electron out of that atom's core shell, with the other electrons relaxed and the nuclei held, as in the main line of an X-ray photoelectron spectrum (XPS). It counts from the clean face's vacuum level, with the substrate's own lines held where they are on the clean face, as spectra are aligned in practice. A measured spectrum counts from the sample's Fermi level, and so lies several eV lower, so it's the distances between the lines here, the substrate's included, that compare with one. A shift is this line less the other, so that a positive one is a higher binding energy. Its initial-state part is the change in the depth of the shell's Kohn–Sham level without a hole, and its final-state part is the rest, which is negative where the hole is better screened. Satellites, multiplets and vibrations are left out.", "method": "Plane-wave PAW DFT in VASP 6.6.1, in r²SCAN, HSE06 and PBEsol, all on that one structure, with a cutoff of 450 eV, real-space projectors, Gaussian smearing of 0.05 eV, a shifted 2×2 mesh, and the Coulomb kernel cut off across the vacuum. The PAW files are Ge_d, H and As_GW. Each energy is the difference of two self-consistent total energies, with and without the hole (ΔSCF). The hole is spherical and has no spin, and the rest of the core is frozen. The runs have no spin. The electron leaves the slab. Our own classical correction turns the thin slab, with a hole in every cell, into a thick solid with one hole. It treats the hole as a charge in a layered dielectric (after Komsa and Pasquarello, Phys. Rev. Lett. 110, 095505, 2013), whose permittivity is the slab's own answer to a field in r²SCAN. With a hole the bands' fillings are held, with few or no empty bands, so VASP's warnings of too few bands and of their order are expected. The energy is minimised until a step gains under 3 meV, or for at most 16 steps (twice, if those still gain over 30), in PBEsol from the ground state's orbitals, and then in each other functional from the last one's. That aims at the state which grows out of the ground state, though where the hole pulls an empty level down, electrons can drift into it. Ge's 3d shell is in the valence, so a hole in its 3p shell stands in for one in 3d. HSE06 took one point of that mesh, plus r²SCAN's change from there to the whole mesh. Charges are Bader's, from critic2, and count the hole's own. They're only a rough guide to a shift, since a hole makes its atom's basin swell, and the border between two atoms of one element moves easily. So a species' gain of Bader electrons overstates what the hole draws from the slab, most of all where its atom is bonded to the surface. A bond here is a distance within about 0.4 Å of the sum of two covalent radii.", "scale": "The calculation gives only differences, so each functional is made to match one measured line of each element, which no shift depends on: As 3d5/2 at 41.7 eV from the Fermi level in arsenic (as given by the X-Ray Data Booklet), with HSE06 made to match r²SCAN on AsH3 gas instead; Ge 3d5/2 at 36.85 eV in GeH4 gas (our estimate from the unresolved doublet's 36.9 eV in Perry and Jolly, 1973, on a later calibration). ", "known_errors": "Our lab check was on bare and ended faces of Si, Ge, diamond and SiC, small organic molecules on Si and Ge, and bare III–V faces. r²SCAN missed 31 measured shifts between two lines of one element in one sample by 0.12 eV on average, or 25% of their mean size (HSE06 by 0.12 eV and PBEsol by 0.14 eV), and by 0.6 at most, and had the right sign in 24 of the 25 of 0.2 eV or more. It missed 6 distances between lines of unlike elements by 0.17 eV on average, or 0.06% (HSE06 by 0.16 eV and PBEsol by 0.24 eV), and by 0.3 at most. In a change of those from one species or surface to another it missed by 0.23 eV, or 25% of the changes' mean size. That met our own marks. It had no case like this one, with such a species on this sort of substrate, so these values' errors may be larger. The scale of As is set in a metallic crystal, and carries over to other materials less well. On such scales r²SCAN's binding energies of gases were off from measurements by -0.1 to +0.1 eV for Sn, -1.2 to -0.3 eV for Ti, -1.1 to -0.3 eV for Cr, +0.3 to +0.4 eV for Fe and +0.2 to +0.9 eV for Co (at most 0.3%), and no other element was tested. A distance between such a line and another element's has that error too, and shifts between like compounds should be surer. On the molecules by which we chose the PAW files, r²SCAN's shifts differed on average from those of all-electron PySCF, whose whole core relaxes, by 0.07 eV for As (3%; 3 molecules; 0.03 eV in the final-state part alone) and 0.04 eV for Ge (1%; 5 molecules; 0.10 eV in the final-state part alone). In tests on a few insulators and semiconductors, a line moved by 0.03 eV on average and 0.16 at most with the holes twice as far apart, at the same coverage (21 holes, in PBEsol); by 0.03 eV on average and 0.10 at most with a thicker slab (9 holes, in PBEsol); by 0.01 eV on average and 0.08 at most with a finer k-mesh (15 holes, in PBEsol); by 0.03 eV on average and 0.13 at most with a cutoff of 600 eV and exact projectors (9 holes, in r²SCAN). No shift of a surface species from a free molecule was checked against measurements, and such a one also has the error of the face's vacuum level. The lines are for this coverage, and include the field of the species in the other cells. In three PBEsol tests outside metals, a quarter of the coverage moved a line by 0.14 to 0.37 eV, or 14 to 27% of the species' change to the vacuum level. A line also depends on its structure: bonds 0.02 Å shorter moved one molecule's Hf 4f by 0.22 eV.", "substrate": {"about": "Its own lines are of a hole on one atom near the clean slab's middle, which is only 4 Å under its outermost atoms, moved by their initial-state shifts to the mean of that element's atoms there.", "binding_energy_eV": {"Ge 3d5/2": {"r²SCAN": 33.8, "HSE06": 33.82, "PBEsol": 33.82}}, "standard_deviation_of_those_atoms'_levels_in_r²SCAN_eV": {"Ge": 0.07}, "electronic_permittivity_in_the_slab's_middle_in_r²SCAN": 16.3, "change_of_the_vacuum_level_from_the_clean_face's_in_r²SCAN_eV": 0.05}, "lines": [{"line": "As 3d5/2", "atom": "As1", "which_is": "As in AsH2, bonded to 2 H, and to Ge of the surface", "atoms_like_it_with_itself": 1, "bond_lengths_ang": {"H": [1.52, 1.52], "surface Ge": [2.46]}, "height_over_the_clean_face's_outermost_heavy_atom_ang": 1.8, "binding_energy_eV": {"r²SCAN": 46.08, "HSE06": 46.07, "PBEsol": 46.05}, "shifts": [{"from": "free AsH3's As bonded to 3 H", "eV": {"r²SCAN": -2.86, "HSE06": -2.88, "PBEsol": -2.86}, "initial-state_part_in_r²SCAN_eV": 0.0, "final-state_part_in_r²SCAN_eV": -2.86}], "in_r²SCAN": {"bader_charge_without_and_with_the_hole_e": [0.33, 0.19], "species'_gain_of_bader_electrons_with_the_hole": 0.57, "correction_for_the_hole's_images_already_included_eV": 2.44}}, {"line": "Ge 3d5/2", "atom": "Ge2", "which_is": "surface Ge bonded to 3 Ge, and to As of the species", "atoms_like_it_with_itself": 1, "bond_lengths_ang": {"Ge": [2.46, 2.46, 2.59], "species As": [2.46]}, "height_over_the_clean_face's_outermost_heavy_atom_ang": -0.4, "binding_energy_eV": {"r²SCAN": 33.52, "HSE06": 33.55, "PBEsol": 33.59}, "shifts": [{"from": "the substrate's own line", "eV": {"r²SCAN": -0.28, "HSE06": -0.27, "PBEsol": -0.24}, "initial-state_part_in_r²SCAN_eV": -0.35, "final-state_part_in_r²SCAN_eV": 0.07}], "in_r²SCAN": {"bader_charge_without_and_with_the_hole_e": [0.07, -0.28], "correction_for_the_hole's_images_already_included_eV": 2.26}}, {"line": "Ge 3d5/2", "atom": "Ge3", "which_is": "surface Ge bonded to H and 3 Ge", "atoms_like_it_with_itself": 1, "bond_lengths_ang": {"H": [1.54], "Ge": [2.45, 2.45, 2.5]}, "height_over_the_clean_face's_outermost_heavy_atom_ang": -0.5, "binding_energy_eV": {"r²SCAN": 33.99, "HSE06": 34.05, "PBEsol": 33.98}, "shifts": [{"from": "the substrate's own line", "eV": {"r²SCAN": 0.19, "HSE06": 0.23, "PBEsol": 0.15}, "initial-state_part_in_r²SCAN_eV": 0.09, "final-state_part_in_r²SCAN_eV": 0.1}], "in_r²SCAN": {"bader_charge_without_and_with_the_hole_e": [0.3, -0.01], "correction_for_the_hole's_images_already_included_eV": 2.15}}], "agreement_of_the_functionals": {"shifts_whose_sign_they_agree_on": 3, "shifts_whose_sign_they_disagree_on": 0, "their_mean_span": "0.05 eV, or 4% of the shifts' mean size"}, "clean_face's_top_atoms'_binding_energies_in_r²SCAN_eV": ["Ge bonded to 3 Ge, 0.0 Å deep: 33.29", "Ge bonded to 4 Ge, 1.6 Å deep: 33.65", "Ge bonded to 3 Ge, 0.8 Å deep: 33.86"], "structure": {"about": "In Å, with z along the outward normal. The atoms with lines are numbered, and the rest of the species and the slab's nearest atoms follow.", "cell_ang": [[11.313, 0.0, 0.0], [0.0, 11.313, 0.0], [0.0, 0.0, 22.0]], "atoms": ["As1 0.00 0.00 0.00", "Ge2 0.68 -0.91 -2.18", "Ge3 3.47 1.98 -2.29", "H -1.21 0.70 -0.60", "H -0.82 -1.24 0.31", "H 3.28 2.25 -0.79", "Ge 1.56 0.99 -3.47", "Ge 4.42 3.89 -3.51", "Ge -1.23 -1.86 -3.42", "Ge 5.22 0.23 -2.68", "Ge 2.50 -2.69 -1.76", "Ge -3.13 2.93 -1.81", "Ge -2.23 -3.55 -1.84", "Ge 2.95 -0.30 -5.02"]}, "run_times": ["the ground state of a slab in VASP, in PBEsol and then r²SCAN, with its answer to a field (76 atoms): 1,464 s on 16 vCPUs (AMD EPYC).", "the ground state of a slab in VASP, in PBEsol and then r²SCAN and then HSE06 (76 atoms): 1,831 s on 16 vCPUs (AMD EPYC).", "a core hole of a slab in VASP, in PBEsol and then r²SCAN, 3 runs (76 atoms): 633 to 829 s each on 16 vCPUs (AMD EPYC).", "a core hole of a slab in VASP, in PBEsol and then r²SCAN and then HSE06, 3 runs (76 atoms): 1,502 to 1,731 s each on 16 vCPUs (AMD EPYC)."]}